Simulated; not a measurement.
{"formula": "Cd2GeCl6", "space_group": "P-31m", "property": "spin–orbit splittings at the band edges", "method": {"name": "r²SCAN with spin–orbit coupling", "program": "dft", "known_error": "In our tests on 11 semiconductors with no atom heavier than tellurium, r²SCAN's split-off energies were typically 5% under the measured ones (in Carrier and Wei, arXiv:cond-mat/0403409), while its gaps are usually too narrow, and its spin splittings have had only one test against measurement (Sakano et al., arXiv:1205.3005)."}, "notes": ["The bands, and so the gap, were made self-consistent with spin–orbit coupling, with no atom moved.", "The crystal has an inversion, which with time reversal keeps every level twofold, so no band's spins are split.", "The remaining notes are on the crystal's structure and ground state.", "The gap of a halide in r²SCAN+rVV10 is typically 25 to 35% too narrow, by our tests."], "values": {"r²SCAN_gap_without_the_coupling_eV": 3.37, "r²SCAN_gap_with_the_coupling_eV": 3.37, "valence_top_at": "A", "conduction_bottom_at": "Γ", "valence_spin_splitting_meV": 0, "valence_spin_splitting_coefficient_α_eV_Å": 0, "conduction_spin_splitting_meV": 0, "conduction_spin_splitting_coefficient_α_eV_Å": 0}, "structure": {"cell": {"a": 6.668, "c": 5.838}, "sites": [["Cd", "2c", "1/3", "2/3", 0], ["Ge", "1a", 0, 0, 0], ["Cl", "6k", 0.338, 0, 0.248]], "relaxed_in": "r²SCAN+rVV10", "starting_structure": "a calculated one from the Alexandria database"}, "ground_state": {"method": "r²SCAN+rVV10", "program": "dft", "energy_above_hull_meV_per_atom": 36, "magnetic_order": "none"}, "notes_on_the_results": {"notes": ["Without the coupling, neither edge is a threefold level that lies clear of the other bands, so no split-off energy is given."]}, "run_times": {"this_property": ["r²SCAN single point, 2 runs (9 atoms): 7 s (4×4×4 k-mesh) and 12 s (252 k-points) on 4 vCPUs (Intel Xeon).", "r²SCAN single point with band energies, 2 runs (9 atoms, 4×4×4 k-mesh): 11 s (bands at 13 k-points) and 19 s (bands at 49 k-points) on 4 vCPUs (Intel Xeon).", "r²SCAN+SOC single point with band energies (9 atoms, 4×4×4 k-mesh, with a search for the band edges over many further k-points): 10 s on 16 vCPUs (Intel Xeon).", "Together these used 5.9 vCPU-minutes."]}}